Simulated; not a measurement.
{"formula": "SrLa2SnO6", "space_group": "R3", "property": "Bader charges", "method": {"name": "r²SCAN, with Bader's analysis of the density", "program": "our DFT code", "known_error": "In our tests on over 100 crystals, our DFT code's and VASP's mean charges of an element differed by 0.01 e in the median, and by about 0.3 e at most, in perchlorates, where our DFT code's match a calculation with all the electrons."}, "notes": ["A Bader charge is not an oxidation state: in a salt it's usually smaller, and in an alloy it also counts how the atoms share the space.", "Our own script averages the atoms' charges, and gives any maximum of the density on a bond between two like atoms of a non-metal or metalloid to those atoms.", "The values leave out spin–orbit coupling.", "The remaining notes are on the crystal's structure and ground state.", "The gap in r²SCAN is typically 20 to 30% too narrow, by our tests."], "structure": {"cell": {"a": 6.012, "c": 15.074}, "sites": [["Sr", "3a", 0, 0, 0], ["La", "3a", 0, 0, 0.23], ["La", "3a", 0, 0, 0.7304], ["Sn", "3a", 0, 0, 0.5096], ["O", "9b", 0.0113, 0.7377, 0.6], ["O", "9b", 0.0568, 0.3443, 0.1094]], "relaxed_in": "r²SCAN", "starting_structure": "a calculated one from the Alexandria database"}, "values": {"mean_charges_e": {"Sr": 1.58, "La": 2.13, "Sn": 2.51, "O": -1.39}, "mean_basin_volumes_Å3": {"Sr": 16.1, "La": 19.8, "Sn": 10.3, "O": 15.2}}, "ground_state": {"method": "r²SCAN", "program": "our DFT code", "energy_above_hull_meV_per_atom": 75, "magnetic_order": "none"}, "run_times": {"this_property": ["Our DFT code, r²SCAN single point with Bader charges (10 atoms, 6×6×6 k-mesh): 16 s on 4 vCPUs (AMD EPYC)."]}}